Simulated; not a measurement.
{"formula": "Y2Hf3Si4", "space_group": "P2_1/c", "property": "Bader charges", "method": {"name": "r²SCAN, with Bader's analysis of the density", "program": "our DFT code", "known_error": "In our tests on over 100 crystals, our DFT code's and VASP's mean charges of an element differed by 0.01 e in the median, and by about 0.3 e at most, in perchlorates, where our DFT code's match a calculation with all the electrons."}, "notes": ["Sites are numbered by element in the order of the structure's list, and are given only where an element's atoms differ by 0.05 e or more.", "A Bader charge is not an oxidation state: in a salt it's usually smaller, and in an alloy it also counts how the atoms share the space.", "Our own script averages the atoms' charges, and gives any maximum of the density on a bond between two like atoms of a non-metal or metalloid to those atoms.", "Electrons between the atoms, as in an electride, count as an atom's unless the density has a maximum there.", "The values leave out spin–orbit coupling."], "values": {"mean_charges_e": {"Y": 1.57, "Hf": 1.24, "Si": -1.72}, "charges_of_unlike_sites_e": {"Hf1": 1.17, "Hf2": 1.28}, "mean_basin_volumes_Å3": {"Y": 15.7, "Hf": 15.9, "Si": 24.3}}, "structure": {"cell": {"a": 7.257, "b": 7.261, "c": 7.049, "beta": 108.36}, "sites": [["Y", "4e", 0.3096, 0.171, 0.4284], ["Hf", "2a", 0, 0, 0], ["Hf", "4e", 0.2469, 0.6793, 0.2505], ["Si", "4e", 0.008, 0.1237, 0.6294], ["Si", "4e", 0.4175, 0.5329, 0.6299]], "relaxed_in": "r²SCAN", "starting_structure": "a calculated one from the Alexandria database"}, "ground_state": {"method": "r²SCAN", "program": "our DFT code", "energy_above_hull_meV_per_atom": 0, "magnetic_order": "none"}, "run_times": {"this_property": ["Our DFT code, r²SCAN single point with Bader charges (18 atoms, 280 k-points): 35 s on 16 vCPUs (AMD EPYC)."]}}